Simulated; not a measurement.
{"material": "amorphous Ga₂Ti₂O₇ on monolayer MoSe₂", "family": "amorphous insulators on monolayer channels", "design": {"channel": "MoSe2", "host": "Ga", "guest": "Ti", "share": 0.5, "nitrogen": 0}, "what": "one periodic stack of amorphous Ga₂Ti₂O₇ and monolayer MoSe₂, with two interfaces", "formula": "Ga24Mo12Ti24H8O88Se24", "method": "A stack is periodic, with one perfect trigonal prismatic sheet of 12 formula units between the two faces of a film of the insulator. The film was melted and quenched alone by the learned potential PET-MAD, with every mass set to 25 u, and four hydrogens on each face, which extra anions balance (two H₂O in an oxide). Restraints kept it within 21 Å, the anions apart, and each hydrogen on an anion near its face. That potential, with D3's dispersion, laid the sheet on the film and set the stack's height. Then r²SCAN+rVV10 relaxed its atoms for up to about eight steps at Γ, and r²SCAN at one other k-point lined up the sheet and the film's middle by the potentials at their atoms. The insulator's edges are medians over 6 cells of the glass alone, which PET-MAD quenched and r²SCAN relaxed. They are from PBE0 with 1/ε∞ of exact exchange, in one snapshot of PET-MAD's zero-point and 300 K vibrations. The sheet is cut from the 2H crystal, as r²SCAN+rVV10 relaxes that. Its edges are the free sheet's in HSE06, each moved as spin–orbit coupling moves r²SCAN's. The code is our DFT code, but for the crystal, the spin–orbit shifts and the glass's ε∞, which are VASP's.", "check_against_measurements": {"summary": "This method failed its check, against 20 barriers for holes by photoemission on MoS₂ and WS₂ of one or more layers. A change of insulator was 1.31 eV off (root mean square), where 0.5 was allowed and predicting no change gives 1.28. The values were 1.0 eV off, and the worst, one each of TiO₂ and ZnO, 2.5 eV. Three changes of channel on silica were 0.95 eV off, against 0.57. Six conduction edges by internal photoemission were from 0.4 eV too low to 1.4 eV too high. These figures are from before hydrogen was tethered to the anions in the melt. The channel's gap, which the barrier for electrons subtracts, is unchecked, as are the density, the permittivity and the bonds.", "properties": {}}, "caveats": ["The barriers rest on the dipoles of the film's faces, which the potential and the assumed amount of hydrogen set, and the standard errors leave that out. The potential feels no long-range field, and nothing keeps a film unpolarised. So a stack's barriers are for the film's middle, between faces whose own can differ by 2 eV. An insulator that is grown on a sheet may meet it quite differently, and its screening of the sheet's gap isn't included.", "A stack has a gap if r²SCAN gives it over 0.3 eV at its one k-point. The others are averaged in, and the mean is unsound if they are the majority.", "By our own rule, a cell is partly crystallised if its cations' strongest Bragg peak is over half a perfect crystal's. Glassy ones have 0.15 to 0.4 of it, and some lie between.", "The hybrid's gaps of these glasses can miss those of real films by about 2 eV either way. Silica's is 9.9 eV against a measured 8.9 (Afanas'ev and Stesmans, 2000).", "The quick quench leaves defects in some films, such as molecules of water, or silicon with under four anions."], "this_stack": {"electron_barrier_ev": 0.997, "hole_barrier_ev": 2.566, "r2scan_gap_at_one_k_point_ev": 1.709}, "mean_of_all_stacks": {"electron_barrier_ev": 0.623, "hole_barrier_ev": 2.94, "percent_with_a_gap": 100.0}, "partly_crystallised": false, "strongest_bragg_peak_of_the_cations": 0.241, "closest_pair_across_without_hydrogen": {"atoms": "Se–O", "angstrom": 2.99}, "hydrogens_on_no_anion": 0, "oxygens_with_two_or_more_hydrogens": 2, "quench_ps": 15.3, "structure_from_learned_potential": {"lattice_angstrom": [[11.46, 0.0, 0.0], [-5.73, 9.924, 0.0], [0.0, 0.0, 24.799]], "sites_fractional": [["Mo", 0.1783, 0.6868, 0.0668], ["Se", 0.8447, 0.3551, 0.0012], ["Se", 0.8449, 0.3542, 0.1333], ["Mo", 0.3446, 0.0196, 0.0665], ["Se", 0.0114, 0.686, 0.0001], ["Se", 0.0123, 0.6875, 0.1339], ["Mo", 0.177, 0.1838, 0.0654], ["Se", 0.8447, 0.8524, 0.9995], ["Se", 0.8439, 0.8524, 0.133], ["Mo", 0.345, 0.5195, 0.0656], ["Se", 0.0101, 0.1862, 0.9995], ["Se", 0.0117, 0.1851, 0.1321], ["Mo", 0.511, 0.8529, 0.066], ["Se", 0.1775, 0.5197, 0.9997], ["Se", 0.179, 0.5197, 0.1329], ["Mo", 0.5129, 0.3526, 0.0658], ["Se", 0.1777, 0.0178, 0.9993], ["Se", 0.1778, 0.0194, 0.1333], ["Mo", 0.678, 0.6857, 0.066], ["Se", 0.345, 0.3521, 0.9991], ["Se", 0.3437, 0.3495, 0.1307], ["Mo", 0.8437, 0.0185, 0.066], ["Se", 0.5115, 0.6862, 0.999], ["Se", 0.5115, 0.6868, 0.1321], ["Mo", 0.6782, 0.1865, 0.0668], ["Se", 0.3442, 0.8528, 0.9996], ["Se", 0.3454, 0.854, 0.1333], ["Mo", 0.8451, 0.5213, 0.0673], ["Se", 0.5124, 0.1855, 0.9995], ["Se", 0.5116, 0.1863, 0.1333], ["Mo", 0.0115, 0.8526, 0.0667], ["Se", 0.6792, 0.5197, 0.9994], ["Se", 0.6768, 0.5196, 0.1334], ["Mo", 0.0113, 0.3536, 0.0667], ["Se", 0.6779, 0.0202, 0.9994], ["Se", 0.6772, 0.0184, 0.1329], ["O", 0.948, 0.8331, 0.2984], ["O", 0.334, 0.3208, 0.7388], ["Ti", 0.9565, 0.3071, 0.302], ["O", 0.314, 0.5368, 0.7789], ["Ti", 0.7844, 0.3555, 0.5456], ["O", 0.1705, 0.116, 0.6806], ["O", 0.6481, 0.3557, 0.7293], ["O", 0.318, 0.7397, 0.6768], ["O", 0.6418, 0.656, 0.5187], ["Ga", 0.2706, 0.3829, 0.4601], ["O", 0.8396, 0.2005, 0.2373], ["O", 0.4177, 0.3598, 0.495], ["O", 0.8117, 0.9069, 0.4216], ["Ga", 0.0252, 0.0629, 0.4402], ["Ti", 0.0, 0.3537, 0.6366], ["O", 0.5387, 0.9895, 0.255], ["Ga", 0.702, 0.0625, 0.2826], ["O", 0.384, 0.5389, 0.674], ["O", 0.2499, 0.1367, 0.3092], ["Ga", 0.39, 0.8902, 0.2942], ["Ga", 0.0978, 0.5246, 0.4167], ["Ti", 0.9981, 0.2938, 0.5158], ["O", 0.7036, 0.3616, 0.4052], ["O", 0.3942, 0.5371, 0.4227], ["O", 0.8131, 0.9873, 0.7723], ["O", 0.5721, 0.7927, 0.4541], ["O", 0.7245, 0.4557, 0.5058], ["Ti", 0.3064, 0.2511, 0.5486], ["Ti", 0.2707, 0.5406, 0.2976], ["Ti", 0.472, 0.0694, 0.5374], ["Ga", 0.1202, 0.4389, 0.7638], ["O", 0.6123, 0.5183, 0.4218], ["O", 0.2648, 0.6844, 0.4473], ["O", 0.4082, 0.861, 0.7895], ["Ti", 0.3946, 0.7007, 0.3992], ["O", 0.2237, 0.5961, 0.36], ["Ti", 0.2639, 0.123, 0.7448], ["Ti", 0.3215, 0.6344, 0.6133], ["O", 0.5516, 0.7722, 0.7257], ["O", 0.3434, 0.1166, 0.5438], ["O", 0.2906, 0.4023, 0.3294], ["O", 0.1088, 0.0256, 0.7821], ["O", 0.1614, 0.2579, 0.523], ["Ti", 0.6924, 0.7046, 0.4366], ["O", 0.8256, 0.7392, 0.8031], ["O", 0.95, 0.199, 0.5879], ["Ti", 0.7327, 0.9808, 0.4626], ["O", 0.6752, 0.0785, 0.424], ["Ga", 0.5722, 0.6669, 0.672], ["O", 0.5682, 0.449, 0.8169], ["O", 0.3672, 0.6397, 0.535], ["O", 0.2429, 0.7323, 0.5886], ["O", 0.4346, 0.8787, 0.3696], ["O", 0.4539, 0.6508, 0.3328], ["O", 0.5916, 0.0418, 0.7144], ["Ga", 0.5001, 0.0447, 0.4049], ["O", 0.5203, 0.7396, 0.6104], ["O", 0.4898, 0.1324, 0.3443], ["Ti", 0.739, 0.5761, 0.7708], ["O", 0.9079, 0.7112, 0.5612], ["O", 0.178, 0.9367, 0.6038], ["Ga", 0.0491, 0.6464, 0.7114], ["O", 0.1535, 0.8739, 0.3826], ["Ga", 0.686, 0.9482, 0.7206], ["Ti", 0.4917, 0.513, 0.3581], ["O", 0.3398, 0.0183, 0.7145], ["O", 0.0545, 0.9496, 0.4805], ["O", 0.4598, 0.0081, 0.6144], ["O", 0.1284, 0.4264, 0.4717], ["Ga", 0.7957, 0.2663, 0.4035], ["O", 0.3452, 0.3229, 0.6156], ["Ti", 0.0624, 0.9445, 0.6554], ["O", 0.9898, 0.5979, 0.4274], ["O", 0.9802, 0.323, 0.8024], ["O", 0.026, 0.2045, 0.3029], ["O", 0.2401, 0.9033, 0.28], ["O", 0.4192, 0.3096, 0.3886], ["Ga", 0.2747, 0.7543, 0.5147], ["Ti", 0.4671, 0.0251, 0.765], ["Ga", 0.0527, 0.79, 0.4409], ["O", 0.149, 0.6137, 0.7596], ["Ti", 0.1281, 0.9339, 0.3205], ["Ti", 0.5516, 0.7451, 0.5362], ["O", 0.4106, 0.1576, 0.7955], ["O", 0.974, 0.3712, 0.3766], ["Ga", 0.4489, 0.4907, 0.7775], ["Ti", 0.9202, 0.9142, 0.7707], ["O", 0.0987, 0.459, 0.2701], ["O", 0.6557, 0.1799, 0.5608], ["Ga", 0.6395, 0.0965, 0.6393], ["O", 0.9696, 0.9586, 0.5962], ["O", 0.3919, 0.5174, 0.2355], ["O", 0.7663, 0.9486, 0.3005], ["O", 0.961, 0.411, 0.5651], ["Ti", 0.7402, 0.5961, 0.5706], ["O", 0.7703, 0.2063, 0.33], ["O", 0.6051, 0.5797, 0.7325], ["Ga", 0.5366, 0.331, 0.4468], ["O", 0.852, 0.3063, 0.481], ["Ga", 0.8076, 0.527, 0.4369], ["O", 0.8116, 0.2188, 0.8978], ["Ga", 0.8456, 0.0129, 0.5922], ["O", 0.1661, 0.2317, 0.418], ["Ga", 0.3544, 0.7081, 0.7463], ["Ga", 0.1626, 0.218, 0.3441], ["O", 0.7814, 0.4308, 0.8259], ["Ti", 0.267, 0.3601, 0.6711], ["O", 0.6372, 0.169, 0.8075], ["O", 0.7444, 0.4446, 0.6059], ["Ga", 0.7882, 0.4186, 0.6755], ["Ga", 0.2856, 0.8777, 0.6448], ["O", 0.6823, 0.7045, 0.3616], ["O", 0.6898, 0.6501, 0.6284], ["O", 0.1426, 0.7976, 0.503], ["Ti", 0.4334, 0.245, 0.3253], ["O", 0.0959, 0.3331, 0.7], ["O", 0.9157, 0.1218, 0.4764], ["O", 0.7938, 0.2614, 0.6569], ["O", 0.4979, 0.1516, 0.4621], ["O", 0.5247, 0.4254, 0.3003], ["O", 0.8571, 0.7104, 0.4428], ["O", 0.5417, 0.6618, 0.8371], ["O", 0.7312, 0.9942, 0.6477], ["O", 0.0208, 0.0166, 0.3663], ["Ti", 0.5856, 0.3006, 0.7952], ["O", 0.8631, 0.5818, 0.7229], ["O", 0.3155, 0.7157, 0.2605], ["O", 0.1135, 0.8133, 0.6863], ["O", 0.7128, 0.9342, 0.5374], ["Ga", 0.0617, 0.874, 0.5456], ["O", 0.9858, 0.4942, 0.6677], ["Ti", 0.8413, 0.8772, 0.3389], ["O", 0.4408, 0.9148, 0.5078], ["O", 0.91, 0.8733, 0.7024], ["O", 0.1846, 0.4492, 0.613], ["Ga", 0.8186, 0.2706, 0.8288], ["H", 0.2317, 0.7034, 0.2462], ["H", 0.8876, 0.1697, 0.2149], ["H", 0.4453, 0.4824, 0.2536], ["H", 0.3442, 0.4538, 0.2068], ["H", 0.6391, 0.7017, 0.8354], ["H", 0.7841, 0.46, 0.8627], ["H", 0.9007, 0.2376, 0.9072], ["H", 0.5247, 0.7333, 0.8267]]}, "structure_after_r2scan": {"lattice_angstrom": [[11.46, 0.0, 0.0], [-5.73, 9.924, 0.0], [0.0, 0.0, 24.799]], "sites_fractional": [["Mo", 0.175, 0.7041, 0.0603], ["Se", 0.8413, 0.3728, 0.9937], ["Se", 0.8418, 0.3712, 0.1274], ["Mo", 0.3415, 0.0372, 0.0599], ["Se", 0.0081, 0.7036, 0.9933], ["Se", 0.0088, 0.7049, 0.1276], ["Mo", 0.1741, 0.2017, 0.0591], ["Se", 0.8412, 0.8701, 0.9928], ["Se", 0.8407, 0.87, 0.1269], ["Mo", 0.3416, 0.5376, 0.0594], ["Se", 0.0074, 0.2036, 0.9932], ["Se", 0.0083, 0.2032, 0.1261], ["Mo", 0.5076, 0.8702, 0.0603], ["Se", 0.1746, 0.5378, 0.9928], ["Se", 0.1756, 0.5374, 0.1271], ["Mo", 0.5095, 0.3701, 0.0593], ["Se", 0.1747, 0.0357, 0.9924], ["Se", 0.1748, 0.0368, 0.127], ["Mo", 0.6742, 0.7035, 0.0597], ["Se", 0.3419, 0.3701, 0.9924], ["Se", 0.3408, 0.3678, 0.1247], ["Mo", 0.8398, 0.0361, 0.0597], ["Se", 0.5081, 0.7045, 0.9926], ["Se", 0.5082, 0.7042, 0.1269], ["Mo", 0.6754, 0.2036, 0.0602], ["Se", 0.3413, 0.8702, 0.9931], ["Se", 0.3415, 0.8711, 0.1275], ["Mo", 0.8417, 0.5383, 0.0607], ["Se", 0.5093, 0.2031, 0.9926], ["Se", 0.5086, 0.2037, 0.127], ["Mo", 0.0083, 0.8706, 0.06], ["Se", 0.6759, 0.5375, 0.9927], ["Se", 0.6737, 0.5371, 0.1272], ["Mo", 0.0082, 0.3716, 0.06], ["Se", 0.6729, 0.0359, 0.9931], ["Se", 0.6741, 0.0362, 0.1273], ["O", 0.9512, 0.8273, 0.3011], ["O", 0.3344, 0.3171, 0.7399], ["Ti", 0.9578, 0.3049, 0.3033], ["O", 0.314, 0.5321, 0.7795], ["Ti", 0.7853, 0.3516, 0.5483], ["O", 0.169, 0.1093, 0.6822], ["O", 0.644, 0.3481, 0.7311], ["O", 0.3189, 0.7344, 0.6776], ["O", 0.644, 0.6507, 0.5213], ["Ga", 0.2711, 0.3783, 0.4622], ["O", 0.8411, 0.2015, 0.2387], ["O", 0.4194, 0.3535, 0.4968], ["O", 0.8137, 0.9025, 0.4237], ["Ga", 0.0261, 0.0593, 0.4416], ["Ti", 0.9994, 0.3475, 0.6383], ["O", 0.542, 0.9859, 0.2568], ["Ga", 0.7065, 0.0592, 0.283], ["O", 0.3873, 0.5356, 0.6746], ["O", 0.2506, 0.1325, 0.3115], ["Ga", 0.3934, 0.8874, 0.2957], ["Ga", 0.1004, 0.5216, 0.4175], ["Ti", 0.9974, 0.2894, 0.517], ["O", 0.7049, 0.3571, 0.4081], ["O", 0.3932, 0.5301, 0.424], ["O", 0.814, 0.9832, 0.7738], ["O", 0.5746, 0.7866, 0.4559], ["O", 0.7276, 0.453, 0.5084], ["Ti", 0.3074, 0.2454, 0.5501], ["Ti", 0.2733, 0.5363, 0.2969], ["Ti", 0.4722, 0.0641, 0.5381], ["Ga", 0.1211, 0.4358, 0.7642], ["O", 0.6126, 0.5139, 0.4235], ["O", 0.2643, 0.6778, 0.4486], ["O", 0.4068, 0.8569, 0.7909], ["Ti", 0.3943, 0.6939, 0.3995], ["O", 0.2268, 0.5907, 0.3608], ["Ti", 0.2623, 0.1188, 0.7463], ["Ti", 0.3236, 0.629, 0.6147], ["O", 0.5514, 0.7691, 0.7272], ["O", 0.3415, 0.1089, 0.5452], ["O", 0.294, 0.3986, 0.3297], ["O", 0.1086, 0.0193, 0.7846], ["O", 0.1634, 0.2557, 0.5254], ["Ti", 0.6948, 0.6999, 0.4379], ["O", 0.8267, 0.7356, 0.8058], ["O", 0.9493, 0.1932, 0.5898], ["Ti", 0.7324, 0.9747, 0.4643], ["O", 0.6751, 0.0738, 0.4267], ["Ga", 0.5752, 0.6652, 0.674], ["O", 0.5679, 0.4456, 0.8184], ["O", 0.3679, 0.6328, 0.5368], ["O", 0.2455, 0.7284, 0.5894], ["O", 0.4358, 0.8737, 0.3716], ["O", 0.4573, 0.6472, 0.335], ["O", 0.5898, 0.0372, 0.7158], ["Ga", 0.5003, 0.0393, 0.4065], ["O", 0.5216, 0.7348, 0.6118], ["O", 0.4915, 0.1279, 0.3461], ["Ti", 0.7389, 0.573, 0.7738], ["O", 0.9109, 0.7065, 0.5635], ["O", 0.1773, 0.9321, 0.6057], ["Ga", 0.0478, 0.6404, 0.713], ["O", 0.1594, 0.8745, 0.3857], ["Ga", 0.6856, 0.9448, 0.7229], ["Ti", 0.4937, 0.5078, 0.3595], ["O", 0.3385, 0.0152, 0.7165], ["O", 0.0548, 0.946, 0.4822], ["O", 0.4587, 0.0028, 0.6156], ["O", 0.1269, 0.4195, 0.4724], ["Ga", 0.7968, 0.2613, 0.405], ["O", 0.3473, 0.3178, 0.6171], ["Ti", 0.0601, 0.9371, 0.6575], ["O", 0.9925, 0.595, 0.429], ["O", 0.9754, 0.3208, 0.7999], ["O", 0.0267, 0.2021, 0.3051], ["O", 0.2427, 0.8996, 0.2825], ["O", 0.4199, 0.3042, 0.3902], ["Ga", 0.2753, 0.7491, 0.5154], ["Ti", 0.4651, 0.0211, 0.7664], ["Ga", 0.0547, 0.787, 0.4426], ["O", 0.1507, 0.6106, 0.7606], ["Ti", 0.1307, 0.9297, 0.3229], ["Ti", 0.5527, 0.7386, 0.5375], ["O", 0.4087, 0.1537, 0.7976], ["O", 0.9743, 0.3692, 0.3777], ["Ga", 0.4489, 0.4867, 0.7788], ["Ti", 0.9206, 0.9095, 0.7731], ["O", 0.1031, 0.4545, 0.2711], ["O", 0.6548, 0.1753, 0.5623], ["Ga", 0.6375, 0.09, 0.6407], ["O", 0.9687, 0.9529, 0.598], ["O", 0.3995, 0.5208, 0.2358], ["O", 0.7717, 0.9459, 0.3009], ["O", 0.963, 0.4068, 0.567], ["Ti", 0.743, 0.5926, 0.5729], ["O", 0.7723, 0.199, 0.3325], ["O", 0.6057, 0.5769, 0.7345], ["Ga", 0.5377, 0.3259, 0.448], ["O", 0.8523, 0.3024, 0.4831], ["Ga", 0.8109, 0.5228, 0.4394], ["O", 0.8143, 0.2062, 0.8967], ["Ga", 0.8447, 0.0074, 0.594], ["O", 0.1681, 0.2277, 0.4197], ["Ga", 0.3551, 0.7051, 0.7476], ["Ga", 0.1643, 0.2154, 0.3456], ["O", 0.7793, 0.4256, 0.8286], ["Ti", 0.2686, 0.3572, 0.6718], ["O", 0.6345, 0.1642, 0.8095], ["O", 0.7447, 0.4401, 0.6084], ["Ga", 0.7864, 0.4118, 0.6782], ["Ga", 0.2841, 0.8699, 0.6447], ["O", 0.6862, 0.7008, 0.3634], ["O", 0.6937, 0.6489, 0.6305], ["O", 0.1444, 0.7944, 0.505], ["Ti", 0.4342, 0.2399, 0.3267], ["O", 0.0972, 0.3285, 0.7011], ["O", 0.9162, 0.1173, 0.478], ["O", 0.7925, 0.2556, 0.6576], ["O", 0.498, 0.1463, 0.4638], ["O", 0.5289, 0.422, 0.303], ["O", 0.8589, 0.7061, 0.4451], ["O", 0.5364, 0.6539, 0.84], ["O", 0.7308, 0.989, 0.6498], ["O", 0.021, 0.0128, 0.368], ["Ti", 0.5833, 0.2955, 0.7974], ["O", 0.8616, 0.574, 0.7259], ["O", 0.3184, 0.7133, 0.2621], ["O", 0.1131, 0.8068, 0.6871], ["O", 0.7131, 0.9285, 0.5393], ["Ga", 0.0628, 0.8711, 0.547], ["O", 0.9841, 0.487, 0.6701], ["Ti", 0.8438, 0.8726, 0.3401], ["O", 0.4429, 0.9092, 0.5092], ["O", 0.909, 0.8649, 0.7049], ["O", 0.1854, 0.444, 0.6147], ["Ga", 0.8169, 0.2656, 0.8297], ["H", 0.2354, 0.7016, 0.2469], ["H", 0.8908, 0.1776, 0.2137], ["H", 0.4533, 0.4847, 0.2521], ["H", 0.3562, 0.4636, 0.2046], ["H", 0.6343, 0.7026, 0.8399], ["H", 0.7835, 0.4558, 0.8654], ["H", 0.9036, 0.222, 0.9046], ["H", 0.5105, 0.7221, 0.8369]]}, "definitions": "The barrier for holes is the channel's valence edge less the insulator's, and that for electrons is the insulator's conduction edge less the channel's. By our own rule, the glass's valence edge passes over one filled level for every 20 anions, which in oxides usually puts it 0.2 to 0.7 eV under the highest, and with nitrogen can put it further. Its conduction edge passes over up to as many empty levels that are spread over fewer than ten atoms.", "run_times": ["r²SCAN and HSE06 on the channel in our DFT code, 2 runs (3 to 12 atoms): 10 to 58 s each on 16 vCPUs (AMD EPYC).", "melt, quench and vibrations of the glass with PET-MAD, 6 runs (110 atoms): 2,395 to 4,242 s each on 4 vCPUs (AMD EPYC).", "r²SCAN relaxation of the glass in our DFT code, 6 runs (110 atoms): 220 to 949 s each on 16 vCPUs (AMD EPYC, Intel Xeon).", "levels of the glass in our DFT code, once with HSE06 and twice with dielectric-dependent PBE0, 6 runs (110 atoms): 337 to 811 s each on 16 vCPUs (AMD EPYC, Intel Xeon).", "melt and quench of the film with PET-MAD, 16 runs (144 atoms): 2,376 to 3,022 s each on 4 vCPUs (AMD EPYC).", "relaxation of the sheet on the film with PET-MAD and D3, 16 runs (180 atoms): 436 to 710 s each on 4 vCPUs (AMD EPYC).", "r²SCAN+rVV10 relaxation of the stack in our DFT code, 16 runs (180 atoms): 80 to 238 s each on 16 vCPUs (AMD EPYC, Intel Xeon)."]}